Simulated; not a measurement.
{"formula": "Ca4NiO6", "space_group": "R-3c", "property": "shifts of the vibrations at Γ with pressure", "method": {"name": "harmonic modes at Γ, from force constants by perturbation theory in r²SCAN+U, in cells with 2% less and more volume, with the shape and atoms relaxed", "program": "The DFT code, with our own scripts for the modes and their slopes", "known_error": "In our tests on 14 insulators without moments, half of 62 measured slopes, all under 10 cm⁻¹ per GPa, were met within 0.4, and nine in ten within 1.1."}, "notes": ["A Grüneisen parameter is −d ln ν/d ln V, and a slope is that times the frequency over the bulk modulus, both at zero pressure and 0 K.", "In our tests, two codes' Grüneisen parameters differed by up to 0.15 for lines above 170 cm⁻¹, and mostly by up to 0.4 for those from 90 to 150, and none under 90 was compared. For a line near 90 cm⁻¹ that pressure softens fast, they were −5.9 and −4.4.", "Polar modes are taken at their transverse frequencies.", "The remaining notes are on the crystal's structure and ground state.", "In a compound of low-spin Fe, Co or Ni without moments, the gap in r²SCAN+U can be too wide as well as too narrow."], "values": {"highest_mode_slope_cm-1_per_GPa": 4.8, "highest_mode_gruneisen_parameter": 1.03, "least_gruneisen_parameter_of_modes_from_50_cm-1": 0.8, "modes": [{"frequency_cm-1": 121, "symmetry": "Eg", "allowed_in": "Raman", "gruneisen_parameter": 0.8, "slope_cm-1_per_GPa": 0.7, "kinetic_energy_and_motion": "Ca 73%, O 27%"}, {"frequency_cm-1": 155, "symmetry": "A1g", "allowed_in": "Raman", "gruneisen_parameter": 2.9, "slope_cm-1_per_GPa": 3.6, "kinetic_energy_and_motion": "Ca 97%"}, {"frequency_cm-1": 161, "symmetry": "Eu", "allowed_in": "infrared", "gruneisen_parameter": 3.0, "slope_cm-1_per_GPa": 3.9, "kinetic_energy_and_motion": "Ca 86%"}, {"frequency_cm-1": 170, "symmetry": "A2g", "allowed_in": "neither Raman nor infrared", "gruneisen_parameter": 2.47, "slope_cm-1_per_GPa": 3.4, "kinetic_energy_and_motion": "Ca 74%, O 26%"}, {"frequency_cm-1": 173, "symmetry": "Eg", "allowed_in": "Raman", "gruneisen_parameter": 2.73, "slope_cm-1_per_GPa": 3.8, "kinetic_energy_and_motion": "Ca 98%"}, {"frequency_cm-1": 196, "symmetry": "A2u", "allowed_in": "infrared", "gruneisen_parameter": 1.64, "slope_cm-1_per_GPa": 2.6, "kinetic_energy_and_motion": "Ca 72%, O 15%"}, {"frequency_cm-1": 200, "symmetry": "Eu", "allowed_in": "infrared", "gruneisen_parameter": 1.27, "slope_cm-1_per_GPa": 2.0, "kinetic_energy_and_motion": "Ca 39%, O 31%, Ni 30%"}, {"frequency_cm-1": 205, "symmetry": "A2u", "allowed_in": "infrared", "gruneisen_parameter": 2.76, "slope_cm-1_per_GPa": 4.5, "kinetic_energy_and_motion": "Ca 86%"}, {"frequency_cm-1": 207, "symmetry": "Eu", "allowed_in": "infrared", "gruneisen_parameter": 2.06, "slope_cm-1_per_GPa": 3.4, "kinetic_energy_and_motion": "Ca 36%, O 36%, Ni 29%; shifts NiO₆ groups"}, {"frequency_cm-1": 224, "symmetry": "A2g", "allowed_in": "neither Raman nor infrared", "gruneisen_parameter": 2.35, "slope_cm-1_per_GPa": 4.2, "kinetic_energy_and_motion": "O 74%, Ca 26%; turns NiO₆ groups"}, {"frequency_cm-1": 231, "symmetry": "A1u", "allowed_in": "neither Raman nor infrared", "gruneisen_parameter": 2.62, "slope_cm-1_per_GPa": 4.9, "kinetic_energy_and_motion": "Ca 92%"}, {"frequency_cm-1": 239, "symmetry": "A1u", "allowed_in": "neither Raman nor infrared", "gruneisen_parameter": 0.89, "slope_cm-1_per_GPa": 1.7, "kinetic_energy_and_motion": "O 47%, Ni 47%; shifts NiO₆ groups"}, {"frequency_cm-1": 245, "symmetry": "A1g", "allowed_in": "Raman", "gruneisen_parameter": 2.63, "slope_cm-1_per_GPa": 5.2, "kinetic_energy_and_motion": "O 97%; turns NiO₆ groups"}, {"frequency_cm-1": 245, "symmetry": "Eg", "allowed_in": "Raman", "gruneisen_parameter": 2.11, "slope_cm-1_per_GPa": 4.2, "kinetic_energy_and_motion": "Ca 96%"}, {"frequency_cm-1": 253, "symmetry": "A2g", "allowed_in": "neither Raman nor infrared", "gruneisen_parameter": 1.29, "slope_cm-1_per_GPa": 2.6, "kinetic_energy_and_motion": "Ca 91%"}, {"frequency_cm-1": 262, "symmetry": "Eu", "allowed_in": "infrared", "gruneisen_parameter": 1.39, "slope_cm-1_per_GPa": 2.9, "kinetic_energy_and_motion": "Ca 91%"}, {"frequency_cm-1": 276, "symmetry": "Eu", "allowed_in": "infrared", "gruneisen_parameter": 1.59, "slope_cm-1_per_GPa": 3.5, "kinetic_energy_and_motion": "Ca 80%, O 17%"}, {"frequency_cm-1": 294, "symmetry": "Eg", "allowed_in": "Raman", "gruneisen_parameter": 1.75, "slope_cm-1_per_GPa": 4.1, "kinetic_energy_and_motion": "O 52%, Ca 48%"}, {"frequency_cm-1": 305, "symmetry": "A2u", "allowed_in": "infrared", "gruneisen_parameter": 1.5, "slope_cm-1_per_GPa": 3.7, "kinetic_energy_and_motion": "O 87%; bends NiO₆ groups"}, {"frequency_cm-1": 306, "symmetry": "Eg", "allowed_in": "Raman", "gruneisen_parameter": 1.46, "slope_cm-1_per_GPa": 3.6, "kinetic_energy_and_motion": "O 58%, Ca 42%"}, {"frequency_cm-1": 334, "symmetry": "A2u", "allowed_in": "infrared", "gruneisen_parameter": 1.3, "slope_cm-1_per_GPa": 3.5, "kinetic_energy_and_motion": "Ca 53%, O 44%"}, {"frequency_cm-1": 344, "symmetry": "A2g", "allowed_in": "neither Raman nor infrared", "gruneisen_parameter": 1.19, "slope_cm-1_per_GPa": 3.3, "kinetic_energy_and_motion": "Ca 81%, O 19%"}, {"frequency_cm-1": 346, "symmetry": "A1u", "allowed_in": "neither Raman nor infrared", "gruneisen_parameter": 1.15, "slope_cm-1_per_GPa": 3.2, "kinetic_energy_and_motion": "O 92%; bends NiO₆ groups"}, {"frequency_cm-1": 346, "symmetry": "Eg", "allowed_in": "Raman", "gruneisen_parameter": 1.4, "slope_cm-1_per_GPa": 3.9, "kinetic_energy_and_motion": "O 67%, Ca 33%"}, {"frequency_cm-1": 391, "symmetry": "Eu", "allowed_in": "infrared", "gruneisen_parameter": 0.95, "slope_cm-1_per_GPa": 3.0, "kinetic_energy_and_motion": "O 88%; bends NiO₆ groups"}, {"frequency_cm-1": 394, "symmetry": "Eu", "allowed_in": "infrared", "gruneisen_parameter": 0.98, "slope_cm-1_per_GPa": 3.1, "kinetic_energy_and_motion": "O 77%, Ni 21%; bends NiO₆ groups"}, {"frequency_cm-1": 409, "symmetry": "Eu", "allowed_in": "infrared", "gruneisen_parameter": 1.42, "slope_cm-1_per_GPa": 4.7, "kinetic_energy_and_motion": "O 92%; bends NiO₆ groups"}, {"frequency_cm-1": 420, "symmetry": "Eg", "allowed_in": "Raman", "gruneisen_parameter": 1.24, "slope_cm-1_per_GPa": 4.2, "kinetic_energy_and_motion": "O 95%; bends NiO₆ groups"}, {"frequency_cm-1": 450, "symmetry": "Eu", "allowed_in": "infrared", "gruneisen_parameter": 1.32, "slope_cm-1_per_GPa": 4.8, "kinetic_energy_and_motion": "O 90%"}, {"frequency_cm-1": 452, "symmetry": "Eg", "allowed_in": "Raman", "gruneisen_parameter": 1.04, "slope_cm-1_per_GPa": 3.8, "kinetic_energy_and_motion": "O 98%; bends NiO₆ groups"}, {"frequency_cm-1": 471, "symmetry": "A2u", "allowed_in": "infrared", "gruneisen_parameter": 1.33, "slope_cm-1_per_GPa": 5.0, "kinetic_energy_and_motion": "O 81%, Ca 18%; bends NiO₆ groups"}, {"frequency_cm-1": 479, "symmetry": "A2g", "allowed_in": "neither Raman nor infrared", "gruneisen_parameter": 1.33, "slope_cm-1_per_GPa": 5.1, "kinetic_energy_and_motion": "O 76%, Ca 24%; bends NiO₆ groups"}, {"frequency_cm-1": 484, "symmetry": "A2u", "allowed_in": "infrared", "gruneisen_parameter": 1.01, "slope_cm-1_per_GPa": 3.9, "kinetic_energy_and_motion": "Ni 58%, O 33%; stretches Ni–O antisymmetrically"}, {"frequency_cm-1": 484, "symmetry": "Eg", "allowed_in": "Raman", "gruneisen_parameter": 1.23, "slope_cm-1_per_GPa": 4.8, "kinetic_energy_and_motion": "O 100%; stretches Ni–O antisymmetrically"}, {"frequency_cm-1": 497, "symmetry": "Eu", "allowed_in": "infrared", "gruneisen_parameter": 1.03, "slope_cm-1_per_GPa": 4.1, "kinetic_energy_and_motion": "O 52%, Ni 43%"}, {"frequency_cm-1": 508, "symmetry": "A1g", "allowed_in": "Raman", "gruneisen_parameter": 0.98, "slope_cm-1_per_GPa": 4.0, "kinetic_energy_and_motion": "O 100%; bends NiO₆ groups"}, {"frequency_cm-1": 515, "symmetry": "Eg", "allowed_in": "Raman", "gruneisen_parameter": 1.1, "slope_cm-1_per_GPa": 4.5, "kinetic_energy_and_motion": "O 97%; stretches Ni–O antisymmetrically"}, {"frequency_cm-1": 516, "symmetry": "A1u", "allowed_in": "neither Raman nor infrared", "gruneisen_parameter": 1.19, "slope_cm-1_per_GPa": 4.9, "kinetic_energy_and_motion": "O 66%, Ni 33%; stretches Ni–O antisymmetrically"}, {"frequency_cm-1": 543, "symmetry": "A1u", "allowed_in": "neither Raman nor infrared", "gruneisen_parameter": 0.91, "slope_cm-1_per_GPa": 4.0, "kinetic_energy_and_motion": "O 89%; bends NiO₆ groups"}, {"frequency_cm-1": 546, "symmetry": "Eu", "allowed_in": "infrared", "gruneisen_parameter": 1.07, "slope_cm-1_per_GPa": 4.7, "kinetic_energy_and_motion": "O 70%, Ni 28%; stretches Ni–O antisymmetrically"}, {"frequency_cm-1": 561, "symmetry": "A2g", "allowed_in": "neither Raman nor infrared", "gruneisen_parameter": 0.95, "slope_cm-1_per_GPa": 4.3, "kinetic_energy_and_motion": "O 97%; stretches Ni–O symmetrically"}, {"frequency_cm-1": 579, "symmetry": "A1g", "allowed_in": "Raman", "gruneisen_parameter": 1.03, "slope_cm-1_per_GPa": 4.8, "kinetic_energy_and_motion": "O 100%; stretches Ni–O symmetrically"}], "bulk_modulus_GPa": 124, "percent_change_of_axes_for_1_percent_of_volume": {"a": 0.36, "c": 0.28}}, "structure": {"cell": {"a": 9.094, "c": 11.077}, "sites": [["Ca", "6a", 0, 0, 0.25], ["Ca", "18e", 0.3715, 0, 0.25], ["Ni", "6b", 0, 0, 0], ["O", "36f", 0.0297, 0.1847, 0.4005]], "relaxed_in": "r²SCAN+U (U = 2.4 eV on Ni)", "starting_structure": "a guess, made by putting other elements into another crystal's structure, and relaxing or resizing it with learned potentials"}, "ground_state": {"method": "r²SCAN+U", "program": "dft", "energy_above_hull_meV_per_atom": 4, "magnetic_order": "none"}, "notes_on_the_results": {"notes": ["A separate calculation of its harmonic spectrum, by frozen waves, found no imaginary mode at its own wavevectors."]}, "run_times": {"this_property": ["r²SCAN+U relaxation in a fixed cell, 5 runs (22 atoms, 128 k-points): from 12 s (1 step) to 23 s (4 steps) on 16 vCPUs (Intel Xeon), summing to 76 s.", "r²SCAN+U DFPT Γ-point phonons with their ground state, 3 runs (22 atoms, 54 k-points): 47 to 73 s each on 16 vCPUs (Intel Xeon), summing to 2.8 min.", "Together these used 66 vCPU-minutes."]}}